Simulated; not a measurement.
{"formula": "Ba2Tb2Cu2Ti2O11", "space_group": "P4/mmm", "property": "dielectric response", "method": {"name": "r²SCAN finite displacements for the vibrations and the Born charges, by forces and Berry phases, and PBEsol+U (U = 7 eV on Cu) perturbation theory for the electronic permittivity, at 0 K, in its magnetic order", "program": "our DFT code", "known_error": "In our tests on magnetic insulators, nearly all with a U, PBEsol's electronic permittivity on its own structures was typically 17% above the measured one (17 crystals, whose mean errors ran from 5 to 40%), and in CrN, where it stood in as it does here, both permittivities were about 35% above those of one measured film, but no tested crystal had 4f in the core."}, "notes": ["The indices and the reflectance, at normal incidence, hold well below the gap and above the vibrations, and the polarisability is by Clausius and Mossotti's relation. A single permittivity is a mean over directions, and the single index and the reflectance follow from the mean electronic permittivity. The principal indices are listed lowest first, and the birefringence is their spread.", "Tensors have x along a and y in the plane of a and b, and a Born tensor is that of the atom at its site's listed position, with a row for each direction of the field. An element's sites are numbered in the structure's order.", "The listed frequencies are harmonic, at Γ and transverse, with each degenerate set given once, and a negative one is imaginary. Stability away from Γ wasn't calculated.", "The remaining notes are on the crystal's structure and ground state.", "Tb is calculated as trivalent, with its 4f electrons held in the core, so their moment and levels are left out. Its PAW file is pslibrary's, regenerated with an added f projector that was set by agreement with VASP.", "Tb's filled 4f level can really lie above the anions' bands, and narrow the gap greatly.", "r²SCAN can choose the wrong magnetic order, or give one to a crystal that really has none."], "caution": "Some of these results are doubtful; see the notes after them.", "values": {"static_permittivity": null, "electronic_permittivity": 6.57, "ionic_permittivity": null, "refractive_index": 2.56, "principal_refractive_indices": [2.317, 2.677, 2.677], "birefringence": 0.36, "reflectance_below_the_gap": 0.192, "electronic_polarisability_Å3_per_formula_unit": 36.5, "static_permittivity_tensor": null, "electronic_permittivity_tensor": [[7.17, 0, 0], [0, 7.17, 0], [0, 0, 5.37]], "born_charges_e": [{"site": "Ba", "mean": 2.92, "tensor": [[2.82, 0, 0], [0, 2.82, 0], [0, 0, 3.12]]}, {"site": "Tb1", "mean": 3.99, "tensor": [[4.32, 0, 0], [0, 4.32, 0], [0, 0, 3.34]]}, {"site": "Tb2", "mean": 4.0, "tensor": [[3.97, 0, 0], [0, 3.97, 0], [0, 0, 4.07]]}, {"site": "Cu", "mean": 2.03, "tensor": [[2.42, 0, 0], [0, 2.42, 0], [0, 0, 1.25]]}, {"site": "Ti", "mean": 6.16, "tensor": [[6.35, 0, 0], [0, 6.35, 0], [0, 0, 5.78]]}, {"site": "O1", "mean": -3.06, "tensor": [[-2.45, 0, 0], [0, -2.45, 0], [0, 0, -4.29]]}, {"site": "O2", "mean": -2.82, "tensor": [[-2.14, 0, 0], [0, -2.14, 0], [0, 0, -4.18]]}, {"site": "O3", "mean": -3.02, "tensor": [[-5.13, 0, 0], [0, -2.15, 0], [0, 0, -1.77]]}, {"site": "O4", "mean": -2.36, "tensor": [[-2.98, 0, 0], [0, -2.1, 0], [0, 0, -1.99]]}], "infrared_active_frequencies_cm-1": [-125, 58, 72, 88, 113, 153, 153, 165, 176, 184, 292, 296, 334, 460, 573, 597, 618, 761], "permittivity_that_each_adds": null, "other_optical_frequencies_cm-1": [64, 120, 131, 133, 139, 186, 193, 231, 233, 271, 281, 341, 371, 437, 489, 567, 571, 732], "highest_polar_longitudinal_frequency_cm-1": 790}, "structure": {"cell": {"a": 3.873, "c": 15.694}, "sites": [["Ba", "2g", 0, 0, 0.2683], ["Tb", "1a", 0, 0, 0], ["Tb", "1b", 0, 0, 0.5], ["Cu", "2h", 0.5, 0.5, 0.3984], ["Ti", "2h", 0.5, 0.5, 0.125], ["O", "1c", 0.5, 0.5, 0], ["O", "2h", 0.5, 0.5, 0.2432], ["O", "4i", 0, 0.5, 0.1103], ["O", "4i", 0, 0.5, 0.4083]], "relaxed_in": "r²SCAN", "starting_structure": "a calculated one from the Materials Project"}, "ground_state": {"method": "r²SCAN", "program": "our DFT code", "energy_above_hull_meV_per_atom": 38, "magnetic_order_without_4f_moments": "antiferromagnetic"}, "notes_on_the_results": {"notes": ["Perturbation theory here doesn't take r²SCAN with spin, so the electronic permittivity is PBEsol+U's, on the same structure. HSE06 gave no electronic permittivity. In HSE06 the crystal doesn't keep its magnetic order. So PBEsol stood in for HSE06, with a U of 7 eV on Cu. In our tests PBEsol+U's value was 8 to 34% above HSE06's in seven magnets, and 81% in one with a narrow gap, so it doesn't compare well with another crystal's in HSE06.", "The static permittivity is too unsure to count as a result. A vibration at Γ is imaginary, at 125i cm⁻¹, so in r²SCAN the crystal would distort, unless zero-point motion or heat holds it. The ions' response holds only at a minimum. Moving the atoms along the vibration at 125i cm⁻¹ would lower the space group to Amm2 or Pmm2, or further, depending on how its components are combined. From the electrons and the real vibrations alone, the static permittivity would be 43.6 in the plane of a and b and 37.9 along c, with a mean of 41.7. That leaves out a polar vibration that came out imaginary or at zero, so a real crystal's value may be far higher for a field along that vibration's dipole.", "The lowest optical vibration's kinetic energy is 55% O and 44% Tb, and the highest one's 98% O.", "By site, the lowest vibration's kinetic energy is 44% Tb1, 27% O1 and 25% O3.", "With so narrow a gap the electronic permittivity can be far off.", "Whether it has a gap depends on its magnetic state, since it is a metal in at least one other that was tried.", "The structure's symmetry forbids piezoelectricity.", "For comparison, the crystal was relaxed again and calculated wholly in PBEsol, with a U of 7 eV on Cu. Its volume there is 1.4% smaller. Its gap on the k-mesh is then 0.89 eV. That gives a mean electronic permittivity of 6.54 and no firm static one, with the lowest vibration at 131i cm⁻¹. That relaxation, and any run in PBEsol with phonons or Berry phases, count in this record's times, but not in its values.", "The remaining notes are on the crystal's structure and ground state.", "Without a U, the gap in r²SCAN of a compound with moments on an open d shell can be several times too narrow."]}, "run_times": {"this_property": ["Our DFT code, r²SCAN finite-difference Γ-point phonons with their ground state (38 atoms, 50 k-points, spin-polarised): 28 min on 16 vCPUs (AMD EPYC).", "Our DFT code, r²SCAN single point with Berry-phase polarisation, 25 runs (38 atoms, 147 k-points, spin-polarised): 49 s to 4.0 min each on 16 vCPUs (AMD EPYC), summing to 49 min.", "Our DFT code, HSE06 single point (38 atoms, 16 k-points, spin-polarised): 9.6 min on 16 vCPUs (AMD EPYC).", "Our DFT code, PBEsol+U single point, 2 runs (38 atoms, 18 k-points, spin-polarised): 64 to 66 s each on 4 vCPUs (AMD EPYC).", "Our DFT code, PBEsol+U single point, 3 runs (38 atoms, spin-polarised): from 40 s (100 k-points) to 56 s (128 k-points) on 16 vCPUs (AMD EPYC), summing to 2.4 min.", "Our DFT code, PBEsol+U search for the lowest filling of the orbitals (38 atoms, 9 k-points, spin-polarised, light settings): 34 s on 4 vCPUs (AMD EPYC).", "Our DFT code, PBEsol+U single point with band energies, 8 runs (38 atoms, 100 k-points, spin-polarised): from 43 s (bands at 5 k-points) to 79 s (bands at 41 k-points) on 16 vCPUs (AMD EPYC), summing to 7.5 min.", "Our DFT code, PBEsol+U DFPT permittivity and Born charges with their ground state (38 atoms, 50 k-points, 144-point k-mesh for the field's response in a reduced basis, spin-polarised): 8.9 min on 32 vCPUs (AMD EPYC).", "Our DFT code, PBEsol+U relaxation (38 atoms, 36 k-points, spin-polarised, 9 steps): 2.7 min on 16 vCPUs (AMD EPYC).", "Our DFT code, PBEsol+U DFPT Γ-point phonons, permittivity and Born charges with their ground state (38 atoms, 50 k-points, 144-point k-mesh for the field's response in a reduced basis, spin-polarised): 46 min on 32 vCPUs (AMD EPYC).", "Together these used 56 vCPU-hours."]}}